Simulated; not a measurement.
{"step": "Si2H6* → 2 SiH3*", "covered_by": "Si*, 8 in the cell, or 7.8 a nm²", "face": "Ir(111)", "about": "Part of a network of reactions for the thermal atomic layer deposition of Ir on itself. The slab was cut from the crystal at rev-vdW-DF2's lattice (a = 3.859 Å), and is 11.1 Å thick, with its lowest 67% of atoms held. In rev-vdW-DF2's tests of this slab with Cl, CO and an adatom, a finer k-mesh than the energies' moved an energy of adsorption by up to 0.02 eV (1.0%), a wider cell (where the site was the same) by 0.05 eV (2.3%), and more held layers by 0.06 eV (2.9%), where the percentages are of those energies' mean size.", "method": "Plane-wave PAW DFT in our DFT code. rev-vdW-DF2 made the structures and vibrations, from starts that learned potentials proposed, and r²SCAN+rVV10, optB88-vdW and RPBE are single points on those structures. optB88-vdW is close kin to rev-vdW-DF2, so their agreement shows little. RPBE has no dispersion, so it binds large fragments too weakly, to the slab and to each other. A star marks what is adsorbed. Energies are electronic, with no zero-point energy unless they say so. PET-MAD ran with D3 dispersion. The slab is Ir96, with its lowest 64 atoms held, in a cell of 1.03 nm² by 32.5 Å, with a dipole correction. Its k-mesh is 2×2 shifted for structures and 3×3 shifted for energies, which are extrapolated from a Gaussian smearing of 0.2 eV. Each energy had a search for lower electronic states. rev-vdW-DF2's also tested for a magnet, and the other methods have spin only where it found one. In a bond or a structure the slab's atoms are marked (s) and the layer's (l), and z is from the slab's highest atom under the layer alone. Atoms count as bonded within 1.22 times the sum of their covalent radii plus 0.1 Å, and hollows of different stacking aren't told apart. Wavenumbers are with the slab held still, so by the reduced mass the stretch of a bond to one of its atoms is too low, by up to about half where that atom is much the lighter. The layer is held still too, so the stretch of a heavy atom's bond to one of its light atoms can be several times too low. The layer serves as the surface. Its atoms stay near their places in the lowest arrangement found in which all touch the slab, and none of the slab's moves by over about 1.8 Å. Each energy is taken against that layer alone. Whatever the equation names is added to the whole layer. Whether such a layer would form, or last at a process's temperature, isn't tested here. Each reactant and product is at its lowest found, in a cell of its own with the whole layer. But Si2H6* was sought by landing the free molecule, so a lower form may lie behind a barrier. A path may pass through such a form, and the values still count from the given one.", "the_layer_alone_in_rev-vdW-DF2": {"copies_by_their_bonds": {"Si to 3 Ir": 8}, "contacts_of_bonding_length_between_copies": {"Si–Si": 8}}, "search": "The learned potential PET-MAD began 18 scans and 40 guesses with the bonds half made, and refined the lowest. DFT tried 2 of its lowest paths, and a lower one may exist. Moves between sites are taken to be faster than the step.", "known_errors": ["Against 15 barriers of small molecules on Ru, Rh, Ir and NiAl, derived from measurements (three are those of functionals that match molecular beams, one of them RPBE), the mean absolute error was 0.41 eV (46% of the mean size) in rev-vdW-DF2, 0.50 (55%) in r²SCAN+rVV10, 0.35 (39%) in optB88-vdW and 0.16 (18%) in RPBE. On average rev-vdW-DF2 put the 7 from the gas 0.56 eV (77%) too low, the 5 splittings on the surface 0.29 eV (31%) too low and the 3 recombinations 0.28 eV (22%) too high. In rev-vdW-DF2, 29 differences between them of over 0.2 eV (0.87 on average) were 58% off, and 86% had the right sign. So rev-vdW-DF2 missed our pass mark (0.2 eV and 25%, with differences under 50% off and 85% right in sign). RPBE met it. Trends between faces are barely tested. No measured case had a halogen, a precursor or a large ligand, or was on Mo or a silicide.", "That check is of clean faces. Among spectators only two values were checked, water's binding among O on Ru and CO's barrier to burning among O on Rh (with 0.44 of a layer, against the measured 0.5), and the mean absolute error was 0.18 eV (20% of the mean size) in rev-vdW-DF2, 0.33 (37%) in r²SCAN+rVV10, 0.18 (21%) in optB88-vdW and 0.27 (30%) in RPBE. These are too few for a pass.", "A lower arrangement may exist. A fragment that is no step's reactant has seldom had such a start.", "Of 161 random states and tops on covered faces, a search twice as long from another seed found one lower by over 0.1 eV for 29 (18%), by 1.12 eV at most, and only a higher one for 25. It found one for 1 of the 2 that had none.", "In 14 random cases with no spin in the narrower cells, VASP's r²SCAN+rVV10 gave the saddles' heights over their two ends within 0.008 eV of this program's on average (1.0% of their mean size), and 0.04 eV at worst."], "outcome": "The top is a saddle that was converged on DFT's forces, with a negative curvature along its mode. DFT relaxations from its two sides gave the structures before and after it. Those could stop at 0.05 eV/Å, so either may be a shelf and no true minimum.", "top_above_the_reactants_eV": {"covered": {"rev-vdW-DF2": 0.72, "r²SCAN+rVV10": 0.58, "optB88-vdW": 0.85, "RPBE": 0.89, "range": "0.31 eV, 41% of their mean size (0.27 eV without RPBE)"}}, "top_above_the_free_molecule_eV": {"covered": {"rev-vdW-DF2": 0.37, "r²SCAN+rVV10": 0.21, "optB88-vdW": 0.43, "RPBE": 1.12, "range": "0.91 eV, 171% of their mean size (0.22 eV without RPBE)", "signs": "agree"}}, "top_above_the_products_eV": {"covered": {"rev-vdW-DF2": 2.0, "r²SCAN+rVV10": 2.18, "optB88-vdW": 2.08, "RPBE": 2.14, "range": "0.18 eV, 9% of their mean size (0.18 eV without RPBE)"}}, "reaction_energy_eV": {"covered": {"rev-vdW-DF2": -1.28, "r²SCAN+rVV10": -1.6, "optB88-vdW": -1.22, "RPBE": -1.25, "range": "0.38 eV, 28% of their mean size (0.38 eV without RPBE)", "signs": "agree"}}, "rates": {"about": "By transition-state theory, at kT/h over the highest in free energy of the top and the two sides, with no tunnelling, diffusion or count of equivalent paths. Where two fragments meet, a constant is per site, and is to be multiplied by both coverages. The adsorbate's atoms vibrate harmonically on a rigid slab, with imaginary modes and those under 50 cm⁻¹ raised to that, which understates the entropy of what is loosely bound. They leave out the layer's own vibrations and the entropy of its arrangements.", "°C": [200, 300, 400], "forward": {"rev-vdW-DF2_zero_point_change_to_the_top_eV": -0.01, "rev-vdW-DF2_prefactor_over_the_top_at_300_°C_per_s": "1.0e+11", "log10_rate_constant_per_s": {"rev-vdW-DF2": [3.5, 4.8, 5.7], "r²SCAN+rVV10": [5.0, 6.1, 6.8], "optB88-vdW": [2.1, 3.6, 4.7], "RPBE": [1.7, 3.3, 4.4], "range": [3.3, 2.8, 2.4], "range_without_RPBE": [2.9, 2.5, 2.1]}}, "backward": {"rev-vdW-DF2_zero_point_change_to_the_top_eV": -0.02, "rev-vdW-DF2_prefactor_over_the_top_at_300_°C_per_s": "3.6e+11", "log10_rate_constant_per_s": {"rev-vdW-DF2": [-9.5, -5.8, -3.2], "r²SCAN+rVV10": [-11.4, -7.4, -4.6], "optB88-vdW": [-10.3, -6.5, -3.8], "RPBE": [-11.0, -7.0, -4.3], "range": [1.9, 1.6, 1.4], "range_without_RPBE": [1.9, 1.6, 1.4]}}, "from_the_gas": {"about": "Of an ideal gas that is trapped at every collision, and then either leaves or takes this step, on 15 sites a nm².", "collisions_per_site_and_s_at_10_Pa": [10000.0, 9300.0, 8600.0], "log10_chance_per_collision": {"rev-vdW-DF2": [-8.0, -7.2, -6.6], "r²SCAN+rVV10": [-6.3, -5.8, -5.4], "optB88-vdW": [-8.6, -7.7, -7.0], "RPBE": [-16.0, -13.8, -12.2], "range": [9.7, 8.0, 6.8], "range_without_RPBE": [2.3, 1.9, 1.6]}}}, "in_rev-vdW-DF2": {"apart": {"Si2H6*": "no bond to the slab", "SiH3*": "Si to 1 Si"}, "along_the_path": {"before": {"eV_against_the_top_on_the_structures_mesh": -0.65, "parting_Si1–Si5_Å": 2.35, "bonded": "no bond to the slab"}, "top": {"eV_against_the_top_on_the_structures_mesh": 0.0, "parting_Si1–Si5_Å": 2.5, "bonded": "Si to 1 Si (×2)"}, "after": {"eV_against_the_top_on_the_structures_mesh": -1.98, "parting_Si1–Si5_Å": 4.89, "bonded": "Si to 1 Si (×2)"}}, "at_the_top": {"bonds_to_the_slab_Å": {"Si1–Si(l)": [2.77], "Si5–Si(l)": [2.64]}, "own_bonds_Å": {"Si1–H2": 1.51, "Si1–H3": 1.49, "Si1–H4": 1.49, "Si1–Si5": 2.5, "Si5–H6": 1.5, "Si5–H7": 1.49, "Si5–H8": 1.52}, "bader_charge_e": 0.09, "bader_charges_e": {"Si1": 1.92, "H2": -0.62, "H3": -0.64, "H4": -0.63, "Si5": 1.93, "H6": -0.63, "H7": -0.63, "H8": -0.61}, "work_function_eV": {"the_layer_alone": 5.23, "with_it": 4.96}, "wavenumbers_cm-1": "197i 52 86 91 142 243 273 304 415 449 467 513 768 788 864 871 920 941 1988 2019 2110 2111 2150 2161", "structure_Å": "Si1 0.00 0.00 4.03; H2 0.69 0.82 5.11; H3 1.11 -0.35 3.10; H4 -0.62 -1.16 4.74; Si5 -1.33 2.12 4.07; H6 -2.57 2.40 3.29; H7 -0.72 3.30 4.75; H8 -1.84 1.27 5.22; Si(l) -1.60 -0.21 1.79; Si(l) -0.05 2.31 1.77"}}, "notes": ["Si2H6* is taken as it lands from the gas, with no full bond from its Si to the slab. A form with one may be much lower, and may be the one in which it lands on another face.", "In RPBE the reactant lies above the free molecule at this structure, so barriers and rates from that state mean little there."], "doubts": ["Some of these results are doubtful; see the notes after them."], "notes_on_the_results": {"doubts": ["In rev-vdW-DF2 3 of 4 starts of SiH3* on the clean face didn't stay as they were. The lowest of those became SiH* + 2 H*, 1.92 eV below the given state, which may be short-lived."]}, "run_times": ["a search for a fragment's layers with the learned potential PET-MAD (114 atoms): 1,962 s on 16 vCPUs (AMD EPYC).", "anneals by molecular dynamics, and relaxations with a learned potential, and not DFT (104 atoms): 110 s on one shared H100.", "relaxations with a learned potential, and not DFT (104 atoms): 1 s on one shared H100.", "rev-vdW-DF2 relaxation of a slab in our DFT code, 4 runs (104 atoms): 64 to 109 s each on 16 vCPUs (AMD EPYC).", "rev-vdW-DF2 single point on a slab in our DFT code, with a search for lower electronic states, 4 runs (104 to 112 atoms): 59 to 1,582 s each on 16 vCPUs (AMD EPYC, Intel Xeon).", "a search for a fragment's poses with the learned potential PET-MAD (112 atoms): 272 s on 16 vCPUs (Intel Xeon).", "a search for a step's saddles with the learned potential PET-MAD (112 atoms): 3,176 s on 16 vCPUs (AMD EPYC).", "rev-vdW-DF2 search for a saddle and its ends in our DFT code, with the learned potential PET-MAD choosing the steps (112 atoms): 1,244 s on 16 vCPUs (AMD EPYC).", "r²SCAN+rVV10 single point on a slab in our DFT code, with a search for lower electronic states, 2 runs (104 to 112 atoms): 380 to 417 s each on 16 vCPUs (AMD EPYC, Intel Xeon).", "optB88-vdW single point on a slab in our DFT code, with a search for lower electronic states, 2 runs (104 to 112 atoms): 145 to 283 s each on 16 vCPUs (Intel Xeon).", "RPBE single point on a slab in our DFT code, with a search for lower electronic states, 2 runs (104 to 112 atoms): 82 to 205 s each on 16 vCPUs (AMD EPYC, Intel Xeon).", "rev-vdW-DF2 force constants of an adsorbate by finite differences in our DFT code, 2 runs (112 atoms): 769 to 1,258 s each on 16 vCPUs (AMD EPYC)."]}